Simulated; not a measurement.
{"material": "amorphous SiO₂/largely crystalline HfO₂ with an oxide layer of 50% Al and 50% B", "family": "dipole layers between amorphous silica and largely crystalline hafnia", "design": {"dopant": "Al", "codopant": "B", "share": 50}, "added_cations_1e14_per_cm2": {"Al": 3.63, "B": 3.63}, "method": "Learned potentials made this structure. NEP89 quenched the two films, and PET-MAD relaxed them, and then, with every mass set to 25 u, melted the middle of the stack at 5000 K, held it at 3200 K for 4.5 ps, cooled it to 1400 K in 9 ps and then to 100 K, and relaxed it. r²SCAN at 500 eV (PAW, Γ point, dipole correction) then relaxed it for up to 12 steps, towards 0.12 eV/Å. Atoms tagged 0 stayed where the potentials put them, and those tagged 2 moved as one body. The undoped stacks' and crystalline oxides' values were calculated beforehand in the DFT code, with the same PAW files. A threshold shift is the vacuum step of a blank, which is the same stack with a layer of HfO₂, less this stack's.", "check_against_measurements": "This method missed its check: for six elements, differences between mean shifts were 0.32 V off, where 0.25 was allowed and predicting no change gives 0.44. That supports a large change's direction, and not its size. The other quantities are unchecked. Measured with Al alone, in other stacks: +40 mV for each 10¹⁴/cm² (Suarez-Segovia et al., IEEE Electron Device Letters), and +0.12 V for 0.56 nm of its oxide (Zheng et al., IEEE Transactions on Electron Devices, 2022). No measured shift was compared for B.", "limits": "There is no silicon channel, gate metal or fixed charge, and the layer was put at the interface by hand. The potentials have no explicit long-range electrostatics. PET-MAD's energies favour large dipoles more than r²SCAN's do, so it probably exaggerates differences between layers. The slab's free faces can set its gap. The melt's height is fixed by an assumed volume for each oxide, which the added thickness mostly repeats.", "note": "This is one small glass. Its step scatters from glass to glass by 0.6 to 1.2 V, depending on the layer, so only the mean of many is a prediction. A state's shares are as the DFT code divides it among the atoms, and another division would give other shares.", "zero_of_the_shifts": "The blank only adds HfO₂ to HfO₂, which should shift nothing, yet its vacuum step lies 0.26 ± 0.05 V from that of the stack with no layer, for an unknown cause. So the zero of these shifts is unsure by about that much, and those from the blank were mostly more negative than the measured ones.", "threshold_shift_of_all_cells_V": {"mean": 0.003, "standard_error": 0.094, "cells": 128, "mean_from_the_stack_with_no_layer": 0.268}, "r2SCAN": {"vacuum_step_hafnia_less_silica_eV": -2.94, "slab_gap_eV": 3.37, "highest_filled_state_shares": {"Si": 0.03, "O": 0.96, "Hf": 0.0, "B": 0.0, "Al": 0.02}, "lowest_empty_state_shares": {"Si": 0.0, "O": 0.39, "Hf": 0.61, "B": 0.0, "Al": 0.0}, "threshold_shift_V": 1.567, "largest_force_left_eV_per_angstrom": 0.115, "dopants": {"Al": {"effective_coordination_number": 3.86, "oxygen_bond_angstrom": 1.776, "share_of_its_oxygens_on_Si": 0.64, "share_of_its_oxygens_on_Hf": 0.36}, "B": {"effective_coordination_number": 3.43, "oxygen_bond_angstrom": 1.427, "share_of_its_oxygens_on_Si": 0.31, "share_of_its_oxygens_on_Hf": 0.62}}, "Si_O_Si_bridges": 40, "oxygens_on_one_Si": 16, "O_O_bonds": 0}, "structure_from_the_learned_potentials": {"cell_angstrom": [10.5, 10.5, 29.0], "elements": "Si Si Si O Si O Si O O O O Si Si Si Si O O Si O Si Si O O Si O Si O O Si O O Si O Si O Si Si O Si Si Si O O O O O O O O Si O O O O Si O O O O O O O O O O O O O O O O O O Hf Hf O O O O O O O O O Hf O O O O O O O O Hf O O O Hf O Hf O O Hf O Hf Hf Hf O O O Hf O O Hf Hf O O Hf O O Hf Hf O O O Hf Hf O O Hf Hf O Hf O O O O Hf Hf O O Hf O O O O O O B O B Al O O B O Al O B O O Al O Al", "tags": "10111100011101110101110110100110100001000111000001010100100100000101011121111211211122212221211122121122112222222211222211212111121121211212122111111111111111111111", "positions_angstrom": [[4.362, 6.227, 10.603], [4.583, 10.281, 6.404], [5.633, 8.646, 18.28], [9.38, 10.075, 12.247], [10.234, 8.705, 12.196], [8.34, 3.876, 10.375], [7.96, 3.932, 8.79], [3.571, 0.845, 5.647], [2.392, 4.998, 7.909], [3.59, 6.668, 15.583], [5.687, 6.906, 9.93], [8.562, 5.075, 11.448], [2.43, 1.911, 6.163], [2.357, 1.346, 11.402], [4.373, 3.336, 10.541], [3.023, 0.605, 10.109], [4.439, 0.126, 8.007], [2.477, 5.569, 15.156], [9.932, 1.533, 7.663], [5.751, 4.805, 12.615], [9.663, 0.986, 11.518], [6.614, 7.411, 18.732], [4.771, 2.489, 9.185], [3.482, 0.208, 14.193], [5.445, 3.44, 11.758], [3.667, 1.329, 8.809], [2.977, 6.85, 10.077], [2.744, 3.464, 5.735], [8.448, 7.494, 6.961], [9.617, 4.726, 12.744], [2.214, 2.437, 17.191], [3.612, 7.319, 6.692], [2.949, 2.862, 11.177], [7.721, 10.218, 6.223], [0.664, 5.128, 6.043], [2.115, 6.365, 8.74], [6.062, 6.389, 8.43], [4.264, 4.784, 9.898], [2.249, 4.91, 6.284], [8.604, 1.15, 8.516], [9.87, 1.815, 6.059], [4.627, 5.952, 12.189], [10.426, 8.419, 10.592], [8.897, 6.333, 10.501], [9.361, 3.34, 5.722], [0.924, 1.578, 5.594], [7.606, 2.42, 8.332], [9.434, 7.773, 8.239], [8.337, 8.736, 5.921], [9.952, 7.214, 9.66], [4.711, 6.505, 7.57], [2.902, 0.789, 12.81], [7.852, 10.403, 7.836], [9.052, 2.124, 12.442], [9.651, 4.77, 6.465], [9.295, 4.494, 8.038], [0.641, 6.199, 9.306], [6.132, 10.405, 5.878], [3.072, 6.178, 5.635], [5.948, 4.51, 14.166], [4.128, 8.732, 6.105], [7.008, 7.414, 7.655], [8.808, 6.131, 6.131], [6.715, 4.896, 8.42], [2.352, 7.602, 7.701], [1.157, 8.908, 12.875], [8.712, 0.802, 5.48], [5.089, 0.383, 14.157], [2.51, 1.845, 7.791], [8.976, 0.909, 10.046], [7.175, 5.422, 12.16], [0.763, 1.276, 11.315], [8.582, 1.701, 23.447], [2.889, 6.883, 19.36], [8.322, 0.13, 19.355], [2.833, 1.222, 15.394], [4.357, 5.164, 19.94], [8.552, 3.452, 21.493], [10.047, 3.448, 17.913], [8.333, 2.966, 15.126], [0.897, 8.687, 23.52], [5.856, 6.048, 16.433], [1.851, 1.696, 19.612], [1.605, 7.013, 17.834], [4.706, 5.189, 21.977], [8.586, 8.693, 23.456], [8.549, 10.44, 21.501], [1.874, 8.818, 19.455], [5.826, 3.443, 21.68], [3.336, 1.694, 23.459], [8.555, 6.951, 21.491], [7.333, 4.156, 17.535], [0.582, 6.946, 21.691], [3.24, 3.341, 19.392], [0.581, 8.652, 15.804], [9.609, 6.991, 17.82], [3.338, 8.684, 23.447], [7.296, 6.942, 23.073], [4.436, 1.607, 19.862], [9.962, 5.197, 21.978], [4.784, 3.467, 18.081], [7.216, 5.15, 19.798], [7.29, 3.447, 23.073], [3.303, 6.923, 21.499], [8.434, 6.87, 19.45], [3.034, 10.486, 19.36], [9.962, 8.692, 21.99], [3.296, 10.446, 21.502], [3.297, 3.434, 21.493], [3.336, 5.18, 23.453], [9.963, 1.695, 21.985], [0.895, 1.695, 23.515], [0.893, 5.195, 23.511], [7.294, 10.444, 23.081], [5.762, 5.265, 18.379], [1.913, 4.951, 19.262], [0.574, 3.445, 21.694], [2.047, 10.441, 23.09], [6.147, 8.69, 23.505], [0.575, 10.442, 21.707], [8.401, 3.509, 19.281], [0.422, 5.35, 17.907], [6.141, 5.194, 23.502], [7.862, 1.578, 17.078], [8.583, 5.201, 23.444], [7.294, 4.788, 15.566], [5.81, 1.674, 17.851], [0.51, 2.737, 14.639], [7.148, 1.902, 19.474], [2.046, 6.937, 23.084], [0.459, 8.703, 17.673], [4.479, 8.743, 19.526], [4.705, 1.694, 21.983], [9.199, 8.742, 19.825], [6.143, 1.7, 23.506], [9.653, 1.721, 19.831], [9.789, 10.449, 17.985], [4.714, 8.688, 21.98], [0.436, 1.646, 18.17], [5.821, 10.444, 21.696], [8.971, 5.684, 15.195], [2.046, 3.441, 23.082], [5.828, 6.939, 21.682], [9.739, 5.235, 19.787], [5.552, 1.964, 15.896], [3.106, 9.241, 14.63], [6.497, 10.045, 18.414], [5.025, 8.329, 16.818], [5.958, 1.051, 14.94], [1.516, 4.835, 16.31], [2.781, 1.036, 16.838], [9.594, 3.055, 13.756], [1.77, 0.111, 17.47], [1.34, 6.476, 14.299], [7.87, 1.77, 15.722], [9.496, 7.49, 12.965], [1.634, 8.364, 14.425], [3.976, 0.643, 17.575], [4.618, 6.929, 16.547], [4.14, 6.47, 17.895], [7.315, 0.836, 14.86], [2.019, 3.012, 15.386], [3.007, 4.195, 14.519], [10.024, 6.153, 13.883]]}, "structure_after_r2SCAN": {"cell_angstrom": [10.5, 10.5, 29.0], "elements": "Si Si Si O Si O Si O O O O Si Si Si Si O O Si O Si Si O O Si O Si O O Si O O Si O Si O Si Si O Si Si Si O O O O O O O O Si O O O O Si O O O O O O O O O O O O O O O O O O Hf Hf O O O O O O O O O Hf O O O O O O O O Hf O O O Hf O Hf O O Hf O Hf Hf Hf O O O Hf O O Hf Hf O O Hf O O Hf Hf O O O Hf Hf O O Hf Hf O Hf O O O O Hf Hf O O Hf O O O O O O B O B Al O O B O Al O B O O Al O Al", "tags": "10111100011101110101110110100110100001000111000001010100100100000101011121111211211122212221211122121122112222222211222211212111121121211212122111111111111111111111", "positions_angstrom": [[4.384, 6.289, 10.568], [4.583, 10.281, 6.404], [5.365, 9.084, 18.049], [9.402, 10.235, 12.271], [10.21, 8.853, 12.106], [8.323, 3.917, 10.387], [7.96, 3.932, 8.79], [3.571, 0.845, 5.647], [2.392, 4.998, 7.909], [3.547, 6.992, 15.269], [5.711, 6.966, 9.918], [8.527, 5.121, 11.445], [2.43, 1.911, 6.163], [2.274, 1.529, 11.3], [4.359, 3.4, 10.479], [2.973, 0.668, 10.116], [4.439, 0.126, 8.007], [2.43, 5.869, 14.939], [9.932, 1.533, 7.663], [5.672, 4.849, 12.599], [9.61, 1.14, 11.519], [6.323, 7.854, 18.544], [4.771, 2.489, 9.185], [3.419, 0.531, 14.106], [5.354, 3.474, 11.777], [3.667, 1.329, 8.809], [2.972, 6.851, 10.075], [2.744, 3.464, 5.735], [8.448, 7.494, 6.961], [9.573, 4.866, 12.787], [2.092, 2.818, 17.044], [3.612, 7.319, 6.692], [2.867, 3.026, 11.011], [7.721, 10.218, 6.223], [0.664, 5.128, 6.043], [2.115, 6.365, 8.74], [6.062, 6.389, 8.43], [4.372, 4.848, 9.844], [2.249, 4.91, 6.284], [8.604, 1.15, 8.516], [9.87, 1.815, 6.059], [4.605, 6.021, 12.16], [10.313, 8.53, 10.518], [8.878, 6.386, 10.532], [9.361, 3.34, 5.722], [0.924, 1.578, 5.594], [7.606, 2.42, 8.332], [9.434, 7.773, 8.239], [8.337, 8.736, 5.921], [9.936, 7.243, 9.657], [4.711, 6.505, 7.57], [2.82, 1.078, 12.736], [7.852, 10.403, 7.836], [9.0, 2.256, 12.484], [9.651, 4.77, 6.465], [9.295, 4.494, 8.038], [0.649, 6.237, 9.361], [6.132, 10.405, 5.878], [3.072, 6.178, 5.635], [5.816, 4.641, 14.176], [4.128, 8.732, 6.105], [7.008, 7.414, 7.655], [8.808, 6.131, 6.131], [6.715, 4.896, 8.42], [2.352, 7.602, 7.701], [1.205, 9.048, 12.626], [8.712, 0.802, 5.48], [5.035, 0.665, 14.074], [2.51, 1.845, 7.791], [8.917, 0.974, 10.069], [7.149, 5.409, 12.213], [0.682, 1.504, 11.252], [8.226, 2.155, 23.167], [2.598, 7.265, 19.034], [8.069, 0.582, 19.017], [2.764, 1.609, 15.239], [4.028, 5.619, 19.659], [8.196, 3.906, 21.212], [9.812, 3.898, 17.647], [8.176, 3.252, 15.079], [0.542, 9.141, 23.24], [5.774, 6.47, 16.232], [1.507, 2.1, 19.344], [1.365, 7.408, 17.472], [4.351, 5.643, 21.697], [8.23, 9.147, 23.176], [8.193, 10.894, 21.22], [1.576, 9.195, 19.159], [5.47, 3.896, 21.4], [2.98, 2.148, 23.179], [8.199, 7.405, 21.211], [7.023, 4.446, 17.316], [0.226, 7.4, 21.411], [2.865, 3.772, 19.082], [0.426, 9.014, 15.475], [9.347, 7.5, 17.543], [2.982, 9.138, 23.167], [6.94, 7.396, 22.793], [4.103, 2.058, 19.6], [9.606, 5.651, 21.698], [4.48, 3.899, 17.845], [6.954, 5.582, 19.514], [6.935, 3.901, 22.793], [2.947, 7.377, 21.219], [8.165, 7.339, 19.169], [2.69, 10.888, 19.118], [9.606, 9.146, 21.71], [2.941, 10.9, 21.222], [2.942, 3.888, 21.213], [2.98, 5.634, 23.173], [9.607, 2.149, 21.705], [0.54, 2.149, 23.235], [0.537, 5.649, 23.231], [6.938, 10.898, 22.801], [5.491, 5.668, 18.151], [1.589, 5.384, 18.923], [0.218, 3.899, 21.414], [1.691, 10.894, 22.81], [5.791, 9.144, 23.224], [0.22, 10.896, 21.427], [8.155, 3.913, 19.018], [0.097, 5.8, 17.483], [5.785, 5.647, 23.222], [7.784, 1.951, 17.097], [8.227, 5.655, 23.164], [7.206, 5.144, 15.445], [5.512, 2.113, 17.776], [0.331, 2.929, 14.807], [6.845, 2.344, 19.344], [1.69, 7.391, 22.804], [0.251, 9.118, 17.332], [4.179, 9.184, 19.252], [4.35, 2.148, 21.702], [8.882, 9.205, 19.581], [5.788, 2.154, 23.226], [9.384, 2.158, 19.523], [9.605, 10.82, 17.716], [4.358, 9.142, 21.7], [0.157, 2.072, 17.812], [5.466, 10.898, 21.416], [9.086, 5.88, 15.297], [1.69, 3.895, 22.801], [5.472, 7.393, 21.402], [9.454, 5.697, 19.471], [5.466, 2.242, 15.809], [2.998, 9.587, 14.564], [6.222, 10.48, 18.196], [4.864, 8.738, 16.552], [5.89, 1.307, 14.89], [1.492, 5.16, 16.127], [2.621, 1.393, 16.655], [9.494, 3.228, 13.78], [1.544, 0.52, 17.19], [1.272, 6.755, 14.142], [7.748, 2.074, 15.722], [9.465, 7.686, 12.94], [1.598, 8.645, 14.229], [3.768, 0.958, 17.406], [4.5, 7.34, 16.288], [3.919, 6.898, 17.599], [7.248, 1.072, 14.909], [1.926, 3.36, 15.264], [2.877, 4.472, 14.278], [9.99, 6.355, 13.843]]}, "run_times": ["melt and quench of 2 cells with the learned potential PET-MAD, 64 runs (164 atoms): 2,103 to 6,297 s each on 4 vCPUs (AMD EPYC, Intel Xeon).", "r²SCAN relaxation, 128 runs (164 atoms): 118 to 925 s each on 16 vCPUs (AMD EPYC, Intel Xeon).", "HSE06 single point, 4 runs (164 atoms): 369 to 558 s each on 16 vCPUs (AMD EPYC)."]}